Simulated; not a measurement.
{"formula": "GdPSeS3", "space_group": "P2_1/m", "property": "one free layer's structure and bands, and the energy to peel it off the crystal", "method": {"name": "r²SCAN+rVV10, with HSE06 for the gap that is marked so", "program": "dft", "known_error": "Layers with moments or a Hubbard U are all but untested against measurement, and in our tests of r²SCAN+rVV10 on others its exfoliation energies lay within the wide scatter of measurements for three crystals and 35% under the one measurement for a fourth, the gaps of 11 monolayers were on average a fifth narrower than tunnelling spectra give on a substrate (which itself narrows them), and the ionisation energies of three dichalcogenides were within 0.15 eV of the usual values on a substrate, so that with the narrow gaps their affinities came out 0.4 to 0.6 eV too large, while wide-gap BN's ionisation energy was 1.5 eV too small. Those tests were all without HSE06."}, "notes": ["The layer's values leave out spin–orbit coupling.", "The free layer keeps the order of spins that it has within the crystal, and no other was tried.", "The shortest contact between the crystal's layers is S–S.", "The layer was relaxed with about 14 Å of vacuum between its images, keeping its symmetry, and wasn't tested for distortions or unstable vibrations. Its cell is converged to about 0.3% by its stress, with any steps made between relaxations in fixed cells.", "The space group and the ground state are the bulk crystal's, as are the sizes of the errors in the later notes, though their warnings about the method hold for the layer too.", "The remaining notes are on the crystal's structure and ground state.", "The gap in r²SCAN+rVV10 is typically 20 to 30% too narrow, by our tests.", "r²SCAN+rVV10 can choose the wrong magnetic order, or give one to a crystal that really has none."], "caution": "Some of these results are doubtful; see the notes after them.", "structure": {"free_layer": {"layer_group_in_its_standard_setting": "p2_1/m11", "cell": {"a": 6.448, "b": 6.457, "gamma": 90.0}, "columns": ["element", "x", "y", "height_Å", "moment_within_its_sphere_μB"], "atoms": [["Gd", 0.25, 0.2094, -0.461, 6.98], ["Gd", 0.75, 0.7906, 0.461, -6.98], ["P", 0.25, 0.7153, -1.486, 0.0], ["P", 0.75, 0.2847, 1.486, 0.0], ["Se", 0.75, 0.3692, -0.678, 0.0], ["Se", 0.25, 0.6308, 0.678, 0.0], ["S", 0.25, 0.4661, -2.668, -0.01], ["S", 0.0013, 0.909, -1.773, 0.0], ["S", 0.4987, 0.909, -1.773, 0.0], ["S", 0.5013, 0.091, 1.773, 0.0], ["S", 0.9987, 0.091, 1.773, 0.0], ["S", 0.75, 0.534, 2.668, 0.01]], "relaxed_in": "r²SCAN+rVV10"}, "bulk_crystal": {"cell": {"a": 6.508, "b": 6.463, "c": 6.866, "beta": 93.36}, "sites": [["Gd", "2e", 0.2073, 0.25, 0.4305], ["P", "2e", 0.7028, 0.25, 0.2892], ["Se", "2e", 0.6343, 0.25, 0.6039], ["S", "2e", 0.4468, 0.25, 0.1136], ["S", "4f", 0.1069, 0.5022, 0.7538]], "relaxed_in": "r²SCAN+rVV10", "starting_structure": "a calculated one from the Open Quantum Materials Database"}}, "values": {"exfoliation_energy_meV_per_Å2": 15.5, "exfoliation_energy_meV_per_atom": 54, "layer_band_gap_eV": 2.32, "layer_gap_is_direct": true, "layer_valence_top_at": "Γ", "layer_conduction_bottom_at": "Γ", "layer_band_gap_hse06_eV": 2.96, "layer_ionisation_energy_eV": 6.57, "layer_electron_affinity_eV": 4.25, "layer_magnetic_order": "antiferromagnetic", "layer_thickness_between_outermost_nuclei_Å": 5.34, "layer_strain_when_freed_percent": {"least": -0.8, "greatest": -0.2}, "layer_spacing_in_the_crystal_Å": 6.85, "shortest_contact_between_layers_Å": 3.61}, "ground_state": {"method": "r²SCAN+rVV10", "program": "dft", "energy_above_hull_meV_per_atom": 11, "magnetic_order": "antiferromagnetic", "kind_of_order_is_decided_in_this_method": false}, "notes_on_the_results": {"notes": ["Where the edges lie is less sure than the gap, since other valleys may come close.", "In HSE06, by the DFT code, at the same positions and without spin–orbit coupling, the layer's gap is 2.96 eV. The crystal's gap in HSE06 is 2.59 eV.", "The remaining notes are on the crystal's structure and ground state.", "The crystal's relaxation began in space group P-1 with 12 atoms in the primitive cell, and ended within 0.03 Å of the higher symmetry of space group P2_1/m.", "The magnetic order is undecided, since the lowest states are too close to rank with confidence.", "The gap depends on the order: in r²SCAN+rVV10 and on the same k-points, another state, with a net moment of 7.0 μB per formula unit, has a gap that is 0.14 eV narrower."]}, "run_times": {"this_property": ["r²SCAN+rVV10 single point, 11 runs (12 atoms, spin-polarised): from 9 s to 18 s (both of those: 4×4×4 k-mesh) on 16 vCPUs (AMD EPYC), summing to 2.7 min.", "r²SCAN+rVV10 single point (12 atoms, 16 k-points, spin-polarised, cell with vacuum): 40 s on 4 vCPUs (AMD EPYC).", "r²SCAN+rVV10 relaxation in a fixed cell, 4 runs (12 atoms, 16 k-points, spin-polarised, cell with vacuum): from 22 s (5 steps) to 30 s (6 steps) on 16 vCPUs (AMD EPYC), summing to 1.7 min.", "r²SCAN+rVV10 single point with band energies, 2 runs (12 atoms, 16 k-points, spin-polarised, cell with vacuum): 20 s (bands at 10 k-points) and 36 s (bands at 42 k-points) on 16 vCPUs (AMD EPYC).", "HSE06 single point with band energies (12 atoms, 12 k-points, bands at 3 k-points, spin-polarised, cell with vacuum): 35 s on 32 vCPUs (AMD EPYC).", "HSE06 single point with band energies (12 atoms, 36 k-points, bands at 2 k-points, spin-polarised): 55 s on 16 vCPUs (AMD EPYC).", "Together these used 2.0 vCPU-hours."]}}